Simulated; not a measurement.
{"formula": "LuVO4", "space_group": "I4_1/a", "property": "orbital make-up of the electronic states", "method": {"name": "r²SCAN, with Löwdin's projections of the states", "program": "our DFT code", "known_error": "In our tests on 61 crystals, our DFT code and VASP agreed within 0.05 eV on a centre and 1 point on a share nine times in ten, but another choice of orbitals often changes a share by 10 to 60% of itself, and typically moves a centre by 0.1 eV, or by 0.3 for an early metal's d and 0.7 for a metal's p."}, "notes": ["Our DFT code projects the states on free atoms' orbitals, made orthogonal by Löwdin's method, and our own script averages over energy, so counts and shares are approximate.", "A shell's centre is the mean energy of the middle 80% of its filled states, over all its element's atoms, and its marks are the means around their 10% and 90% points. Its count includes its share of the bonds, so a formally empty shell has one too.", "What a shell has below the lowest energy that is counted, as in the 2s bands of N, O and F, is left out, so its count can be short.", "Energies are from the valence-band top, and states are counted down to −12 eV. A shell may have gaps between its marks, so its centre is a mean and needn't be a level. Weight in a distant band can pull a mark far out, and the centre too.", "The shares of the highest filled and the lowest empty state are means over any states that are degenerate with them. Those within 0.3 eV can differ, since a flatter band nearby can outweigh that state.", "The rest of the states lies in shells that aren't named, such as most elements' outer s, or in no orbital, as between the atoms. Most metals' empty p shells aren't projected on, so their neighbours' counts and shares take in part of that weight.", "The d shell of Lu is wide enough to take in part of the neighbours' states, so its weight in the filled states can be too high.", "r²SCAN puts Lu's filled 4f levels too high, so their centre is too shallow.", "These states are calculated without spin–orbit coupling, which would split Lu 4f.", "The remaining notes are on the crystal's structure and ground state.", "A real form can lie above another if it is made at high pressure or temperature. DFT can also misrank two forms, as r²SCAN puts rutile above anatase, and hcp Co above bcc.", "In our tests on thirteen oxides of pentavalent V, the gap in r²SCAN was from 13% narrower than the measured one to 30% wider, and more often wider."], "values": {"filled_shells": {"Lu 5d": {"electrons_per_atom": 1.1, "centre_eV": -3.18, "lower_mark_eV": -4.5, "upper_mark_eV": -1.0}, "Lu 4f": {"electrons_per_atom": 14.0, "centre_eV": -1.86, "lower_mark_eV": -2.4, "upper_mark_eV": -1.5}, "V 3d": {"electrons_per_atom": 2.9, "centre_eV": -3.41, "lower_mark_eV": -4.5, "upper_mark_eV": -1.6}, "O 2p": {"electrons_per_atom": 4.8, "centre_eV": -2.38, "lower_mark_eV": -4.2, "upper_mark_eV": -0.4}}, "shares_within_0.3_eV_of_the_valence_band_top_percent": {"O 2p": 94, "Lu 4f": 2, "V 3d": 2, "Lu 5d": 1, "the rest": 1}, "shares_within_0.3_eV_of_the_conduction_band_bottom_percent": {"V 3d": 73, "O 2p": 17, "Lu 5d": 6, "the rest": 3}, "shares_of_the_highest_filled_state_percent": {"O 2p": 97, "Lu 4f": 2, "V 3d": 1, "the rest": 1}, "shares_of_the_lowest_empty_state_percent": {"V 3d": 78, "O 2p": 12, "Lu 5d": 4, "the rest": 6}}, "structure": {"origin_choice": 2, "cell": {"a": 4.97, "c": 10.991}, "sites": [["Lu", "4a", 0, 0.25, 0.125], ["V", "4b", 0, 0.25, 0.625], ["O", "16f", 0.1502, 0.006, 0.2938]], "relaxed_in": "r²SCAN", "starting_structure": "a calculated one from the Materials Project"}, "ground_state": {"method": "r²SCAN", "program": "our DFT code", "energy_above_hull_meV_per_atom": 21, "magnetic_order": "none"}, "notes_on_the_results": {"notes": ["The remaining notes are on the crystal's structure and ground state.", "The crystal's relaxation began in space group C2/c with 12 atoms in the primitive cell, and ended within 0.03 Å of the higher symmetry of space group I4_1/a.", "The crystal lies 21 meV per atom above another structure of this formula, a measured one (COD 9013518) in space group I4_1/amd."]}, "run_times": {"this_property": ["Our DFT code, r²SCAN single point with density of states (12 atoms, 6×6×6 k-mesh, 12×12×12 k-mesh for the density of states): 11 s on 16 vCPUs (AMD EPYC)."]}}